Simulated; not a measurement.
{"series": "on hydroxylated monoclinic ZrO₂(-111), with 4.5 bridging OH per nm²: H₂O replaces one NMe₂ of grafted ZrCp(NMe₂)₃", "what_changes": "the number of ligands lost to the surface before", "about": "These values are gathered from the members' own records, and the series may have further members that aren't given here. A pair of members is compared in the methods that have both. The methods disagree on it if two put it in opposite orders, each by more than any stated margin, and it's otherwise too close to tell if one is within that margin. Signs are counted likewise. A percentage is null where the mean size is within the margin. Agreement between methods doesn't show that they're right.", "quantities": [{"quantity": "the barrier from the lowest earlier minimum on the surface to the saddle, in eV", "methods_and_checks": ["Plane-wave PAW DFT on slabs in the DFT code, with no zero-point terms. A learned potential proposed the structures, r²SCAN+rVV10 converged them, and any other method is a single point on those. This sort of step missed our check against measurements. Against 4 measured apparent activation energies, of silanes with silica's OH and of water with Al–CH₃, with zero-point terms added, r²SCAN+rVV10 was off by 0.27 eV on average (31% of their mean size), and too low in 2. On the same structures the error was 0.26 eV (30%) in HSE06-D3(BJ), 0.28 eV (33%) in rev-vdW-DF2, 0.48 eV (56%) in RPBE. Of 5 differences over 0.3 eV between those cases, r²SCAN+rVV10 had the right sign in 3, and was off by 0.45 eV (55%) on average. One reference was measured in supercritical CO₂, and one is our slope through two measured rates. No barrier of a metal precursor, or on a nitride, was checked. As a rough test of energies, one molecule's ligand exchanges in r²SCAN+rVV10 released this share of a whole cycle's measured heat, which includes the film's condensation: 72% for Al₂O₃. RPBE has no dispersion term, so can put a state that dispersion binds, as it does a large adsorbed molecule, far too high. The methods' agreement is therefore also counted without it."], "members": [{"member": "1", "note": "Its own record lists a doubt. It counts from the gas bound at another site.", "r²SCAN+rVV10": 1.67, "HSE06-D3(BJ)": 1.81, "rev-vdW-DF2": 1.62, "RPBE": 1.6, "ωB97M-V": 1.79}, {"member": "2", "note": "Its own record lists a doubt.", "r²SCAN+rVV10": 0.81, "HSE06-D3(BJ)": 0.83, "rev-vdW-DF2": 0.77, "RPBE": 0.45, "ωB97M-V": 0.8}], "agreement": {"margin": 0.03, "all methods but RPBE": {"on_each_member's_sign": {"agree": 2, "disagree": 0}, "on_each_pair's_order": {"agree": 1, "disagree": 0}}, "all methods": {"on_each_member's_sign": {"agree": 2, "disagree": 0}, "on_each_pair's_order": {"agree": 1, "disagree": 0}}, "HSE06-D3(BJ) against r²SCAN+rVV10": {"on_each_member's_sign": {"agree": 2, "disagree": 0}, "on_each_pair's_order": {"agree": 1, "disagree": 0}, "mean_difference": 0.08, "mean_absolute_difference_as_percent_of_the_mean_size": 6.5, "mean_absolute_difference_in_changes_between_members_as_percent_of_their_mean_size": 14.0}, "rev-vdW-DF2 against r²SCAN+rVV10": {"on_each_member's_sign": {"agree": 2, "disagree": 0}, "on_each_pair's_order": {"agree": 1, "disagree": 0}, "mean_difference": -0.045, "mean_absolute_difference_as_percent_of_the_mean_size": 3.6, "mean_absolute_difference_in_changes_between_members_as_percent_of_their_mean_size": 1.2}, "ωB97M-V against r²SCAN+rVV10": {"on_each_member's_sign": {"agree": 2, "disagree": 0}, "on_each_pair's_order": {"agree": 1, "disagree": 0}, "mean_difference": 0.055, "mean_absolute_difference_as_percent_of_the_mean_size": 5.2, "mean_absolute_difference_in_changes_between_members_as_percent_of_their_mean_size": 15.1}, "RPBE against r²SCAN+rVV10": {"on_each_member's_sign": {"agree": 2, "disagree": 0}, "on_each_pair's_order": {"agree": 1, "disagree": 0}, "mean_difference": -0.215, "mean_absolute_difference_as_percent_of_the_mean_size": 17.3, "mean_absolute_difference_in_changes_between_members_as_percent_of_their_mean_size": 33.7}}}, {"quantity": "the largest rise on the whole way from the reactants to the products, any desorption included, in eV", "methods_and_checks": ["Plane-wave PAW DFT on slabs in the DFT code, with no zero-point terms. A learned potential proposed the structures, r²SCAN+rVV10 converged them, and any other method is a single point on those. This sort of step missed our check against measurements. Against 4 measured apparent activation energies, of silanes with silica's OH and of water with Al–CH₃, with zero-point terms added, r²SCAN+rVV10 was off by 0.27 eV on average (31% of their mean size), and too low in 2. On the same structures the error was 0.26 eV (30%) in HSE06-D3(BJ), 0.28 eV (33%) in rev-vdW-DF2, 0.48 eV (56%) in RPBE. Of 5 differences over 0.3 eV between those cases, r²SCAN+rVV10 had the right sign in 3, and was off by 0.45 eV (55%) on average. One reference was measured in supercritical CO₂, and one is our slope through two measured rates. No barrier of a metal precursor, or on a nitride, was checked. As a rough test of energies, one molecule's ligand exchanges in r²SCAN+rVV10 released this share of a whole cycle's measured heat, which includes the film's condensation: 72% for Al₂O₃. RPBE has no dispersion term, so can put a state that dispersion binds, as it does a large adsorbed molecule, far too high. The methods' agreement is therefore also counted without it."], "members": [{"member": "1", "note": "Its own record lists a doubt. It counts from the gas bound at another site.", "r²SCAN+rVV10": 1.67, "HSE06-D3(BJ)": 1.81, "rev-vdW-DF2": 1.62, "RPBE": 1.6, "ωB97M-V": 1.79}, {"member": "2", "note": "Its own record lists a doubt.", "r²SCAN+rVV10": 1.33, "HSE06-D3(BJ)": 1.37, "rev-vdW-DF2": 1.17, "RPBE": 0.45, "ωB97M-V": 1.41}], "agreement": {"margin": 0.03, "all methods but RPBE": {"on_each_member's_sign": {"agree": 2, "disagree": 0}, "on_each_pair's_order": {"agree": 1, "disagree": 0}}, "all methods": {"on_each_member's_sign": {"agree": 2, "disagree": 0}, "on_each_pair's_order": {"agree": 1, "disagree": 0}}, "HSE06-D3(BJ) against r²SCAN+rVV10": {"on_each_member's_sign": {"agree": 2, "disagree": 0}, "on_each_pair's_order": {"agree": 1, "disagree": 0}, "mean_difference": 0.09, "mean_absolute_difference_as_percent_of_the_mean_size": 6.0, "mean_absolute_difference_in_changes_between_members_as_percent_of_their_mean_size": 29.4}, "rev-vdW-DF2 against r²SCAN+rVV10": {"on_each_member's_sign": {"agree": 2, "disagree": 0}, "on_each_pair's_order": {"agree": 1, "disagree": 0}, "mean_difference": -0.105, "mean_absolute_difference_as_percent_of_the_mean_size": 7.0, "mean_absolute_difference_in_changes_between_members_as_percent_of_their_mean_size": 32.4}, "ωB97M-V against r²SCAN+rVV10": {"on_each_member's_sign": {"agree": 2, "disagree": 0}, "on_each_pair's_order": {"agree": 1, "disagree": 0}, "mean_difference": 0.1, "mean_absolute_difference_as_percent_of_the_mean_size": 6.7, "mean_absolute_difference_in_changes_between_members_as_percent_of_their_mean_size": 11.8}, "RPBE against r²SCAN+rVV10": {"on_each_member's_sign": {"agree": 2, "disagree": 0}, "on_each_pair's_order": {"agree": 1, "disagree": 0}, "mean_difference": -0.475, "mean_absolute_difference_as_percent_of_the_mean_size": 31.7, "mean_absolute_difference_in_changes_between_members_as_percent_of_their_mean_size": 238.2}}}, {"quantity": "the saddle's energy from the gas, in eV", "methods_and_checks": ["Plane-wave PAW DFT on slabs in the DFT code, with no zero-point terms. A learned potential proposed the structures, r²SCAN+rVV10 converged them, and any other method is a single point on those. This sort of step missed our check against measurements. Against 4 measured apparent activation energies, of silanes with silica's OH and of water with Al–CH₃, with zero-point terms added, r²SCAN+rVV10 was off by 0.27 eV on average (31% of their mean size), and too low in 2. On the same structures the error was 0.26 eV (30%) in HSE06-D3(BJ), 0.28 eV (33%) in rev-vdW-DF2, 0.48 eV (56%) in RPBE. Of 5 differences over 0.3 eV between those cases, r²SCAN+rVV10 had the right sign in 3, and was off by 0.45 eV (55%) on average. One reference was measured in supercritical CO₂, and one is our slope through two measured rates. No barrier of a metal precursor, or on a nitride, was checked. As a rough test of energies, one molecule's ligand exchanges in r²SCAN+rVV10 released this share of a whole cycle's measured heat, which includes the film's condensation: 72% for Al₂O₃. RPBE has no dispersion term, so can put a state that dispersion binds, as it does a large adsorbed molecule, far too high. The methods' agreement is therefore also counted without it."], "members": [{"member": "1", "note": "Its own record lists a doubt.", "r²SCAN+rVV10": 0.49, "HSE06-D3(BJ)": 0.66, "rev-vdW-DF2": 0.59, "RPBE": 1.14, "ωB97M-V": 0.65}, {"member": "2", "note": "Its own record lists a doubt.", "r²SCAN+rVV10": -0.36, "HSE06-D3(BJ)": -0.32, "rev-vdW-DF2": -0.23, "RPBE": 0.0, "ωB97M-V": -0.32}], "agreement": {"margin": 0.03, "all methods but RPBE": {"on_each_member's_sign": {"agree": 2, "disagree": 0}, "on_each_pair's_order": {"agree": 1, "disagree": 0}}, "all methods": {"on_each_member's_sign": {"agree": 1, "disagree": 0, "too_close_to_tell": 1}, "on_each_pair's_order": {"agree": 1, "disagree": 0}}, "HSE06-D3(BJ) against r²SCAN+rVV10": {"on_each_member's_sign": {"agree": 2, "disagree": 0}, "on_each_pair's_order": {"agree": 1, "disagree": 0}, "mean_difference": 0.105, "mean_absolute_difference_as_percent_of_the_mean_size": 24.7, "mean_absolute_difference_in_changes_between_members_as_percent_of_their_mean_size": 15.3}, "rev-vdW-DF2 against r²SCAN+rVV10": {"on_each_member's_sign": {"agree": 2, "disagree": 0}, "on_each_pair's_order": {"agree": 1, "disagree": 0}, "mean_difference": 0.115, "mean_absolute_difference_as_percent_of_the_mean_size": 27.1, "mean_absolute_difference_in_changes_between_members_as_percent_of_their_mean_size": 3.5}, "ωB97M-V against r²SCAN+rVV10": {"on_each_member's_sign": {"agree": 2, "disagree": 0}, "on_each_pair's_order": {"agree": 1, "disagree": 0}, "mean_difference": 0.1, "mean_absolute_difference_as_percent_of_the_mean_size": 23.5, "mean_absolute_difference_in_changes_between_members_as_percent_of_their_mean_size": 14.1}, "RPBE against r²SCAN+rVV10": {"on_each_member's_sign": {"agree": 1, "disagree": 0, "too_close_to_tell": 1}, "on_each_pair's_order": {"agree": 1, "disagree": 0}, "mean_difference": 0.505, "mean_absolute_difference_as_percent_of_the_mean_size": 118.8, "mean_absolute_difference_in_changes_between_members_as_percent_of_their_mean_size": 34.1}}}, {"quantity": "the adsorption energy, in eV", "methods_and_checks": ["Plane-wave PAW DFT on slabs in the DFT code, with no zero-point terms. A learned potential proposed the structures, r²SCAN+rVV10 converged them, and any other method is a single point on those. This sort of step missed our check against measurements. Against 4 measured apparent activation energies, of silanes with silica's OH and of water with Al–CH₃, with zero-point terms added, r²SCAN+rVV10 was off by 0.27 eV on average (31% of their mean size), and too low in 2. On the same structures the error was 0.26 eV (30%) in HSE06-D3(BJ), 0.28 eV (33%) in rev-vdW-DF2, 0.48 eV (56%) in RPBE. Of 5 differences over 0.3 eV between those cases, r²SCAN+rVV10 had the right sign in 3, and was off by 0.45 eV (55%) on average. One reference was measured in supercritical CO₂, and one is our slope through two measured rates. No barrier of a metal precursor, or on a nitride, was checked. As a rough test of energies, one molecule's ligand exchanges in r²SCAN+rVV10 released this share of a whole cycle's measured heat, which includes the film's condensation: 72% for Al₂O₃. RPBE has no dispersion term, so can put a state that dispersion binds, as it does a large adsorbed molecule, far too high. The methods' agreement is therefore also counted without it."], "members": [{"member": "1", "note": "Its own record lists a doubt. In its adsorbed state a bond of the surface's own has already changed.", "r²SCAN+rVV10": -1.18, "HSE06-D3(BJ)": -1.15, "rev-vdW-DF2": -1.04, "RPBE": -0.46, "ωB97M-V": -1.14}, {"member": "2", "note": "Its own record lists a doubt. In its adsorbed state a bond of the surface's own has already changed.", "r²SCAN+rVV10": -1.17, "HSE06-D3(BJ)": -1.16, "rev-vdW-DF2": -1.0, "RPBE": -0.45, "ωB97M-V": -1.12}], "agreement": {"margin": 0.03, "all methods but RPBE": {"on_each_member's_sign": {"agree": 2, "disagree": 0}, "on_each_pair's_order": {"agree": 0, "disagree": 0, "too_close_to_tell": 1}}, "all methods": {"on_each_member's_sign": {"agree": 2, "disagree": 0}, "on_each_pair's_order": {"agree": 0, "disagree": 0, "too_close_to_tell": 1}}, "HSE06-D3(BJ) against r²SCAN+rVV10": {"on_each_member's_sign": {"agree": 2, "disagree": 0}, "on_each_pair's_order": {"agree": 0, "disagree": 0, "too_close_to_tell": 1}, "mean_difference": 0.02, "mean_absolute_difference_as_percent_of_the_mean_size": 1.7, "mean_absolute_difference_in_changes_between_members_as_percent_of_their_mean_size": null}, "rev-vdW-DF2 against r²SCAN+rVV10": {"on_each_member's_sign": {"agree": 2, "disagree": 0}, "on_each_pair's_order": {"agree": 0, "disagree": 0, "too_close_to_tell": 1}, "mean_difference": 0.155, "mean_absolute_difference_as_percent_of_the_mean_size": 13.2, "mean_absolute_difference_in_changes_between_members_as_percent_of_their_mean_size": null}, "ωB97M-V against r²SCAN+rVV10": {"on_each_member's_sign": {"agree": 2, "disagree": 0}, "on_each_pair's_order": {"agree": 0, "disagree": 0, "too_close_to_tell": 1}, "mean_difference": 0.045, "mean_absolute_difference_as_percent_of_the_mean_size": 3.8, "mean_absolute_difference_in_changes_between_members_as_percent_of_their_mean_size": null}, "RPBE against r²SCAN+rVV10": {"on_each_member's_sign": {"agree": 2, "disagree": 0}, "on_each_pair's_order": {"agree": 0, "disagree": 0, "too_close_to_tell": 1}, "mean_difference": 0.72, "mean_absolute_difference_as_percent_of_the_mean_size": 61.3, "mean_absolute_difference_in_changes_between_members_as_percent_of_their_mean_size": null}}}, {"quantity": "the reaction energy, in eV", "methods_and_checks": ["Plane-wave PAW DFT on slabs in the DFT code, with no zero-point terms. A learned potential proposed the structures, r²SCAN+rVV10 converged them, and any other method is a single point on those. This sort of step missed our check against measurements. Against 4 measured apparent activation energies, of silanes with silica's OH and of water with Al–CH₃, with zero-point terms added, r²SCAN+rVV10 was off by 0.27 eV on average (31% of their mean size), and too low in 2. On the same structures the error was 0.26 eV (30%) in HSE06-D3(BJ), 0.28 eV (33%) in rev-vdW-DF2, 0.48 eV (56%) in RPBE. Of 5 differences over 0.3 eV between those cases, r²SCAN+rVV10 had the right sign in 3, and was off by 0.45 eV (55%) on average. One reference was measured in supercritical CO₂, and one is our slope through two measured rates. No barrier of a metal precursor, or on a nitride, was checked. As a rough test of energies, one molecule's ligand exchanges in r²SCAN+rVV10 released this share of a whole cycle's measured heat, which includes the film's condensation: 72% for Al₂O₃. RPBE has no dispersion term, so can put a state that dispersion binds, as it does a large adsorbed molecule, far too high. The methods' agreement is therefore also counted without it."], "members": [{"member": "1", "note": "Its own record lists a doubt.", "r²SCAN+rVV10": -1.08, "HSE06-D3(BJ)": -1.01, "rev-vdW-DF2": -1.05, "RPBE": -1.66, "ωB97M-V": -1.05}, {"member": "2", "note": "Its own record lists a doubt.", "r²SCAN+rVV10": -0.66, "HSE06-D3(BJ)": -0.57, "rev-vdW-DF2": -0.63, "RPBE": -1.26, "ωB97M-V": -0.59}], "agreement": {"margin": 0.03, "all methods but RPBE": {"on_each_member's_sign": {"agree": 2, "disagree": 0}, "on_each_pair's_order": {"agree": 1, "disagree": 0}}, "all methods": {"on_each_member's_sign": {"agree": 2, "disagree": 0}, "on_each_pair's_order": {"agree": 1, "disagree": 0}}, "HSE06-D3(BJ) against r²SCAN+rVV10": {"on_each_member's_sign": {"agree": 2, "disagree": 0}, "on_each_pair's_order": {"agree": 1, "disagree": 0}, "mean_difference": 0.08, "mean_absolute_difference_as_percent_of_the_mean_size": 9.2, "mean_absolute_difference_in_changes_between_members_as_percent_of_their_mean_size": 4.8}, "rev-vdW-DF2 against r²SCAN+rVV10": {"on_each_member's_sign": {"agree": 2, "disagree": 0}, "on_each_pair's_order": {"agree": 1, "disagree": 0}, "mean_difference": 0.03, "mean_absolute_difference_as_percent_of_the_mean_size": 3.4, "mean_absolute_difference_in_changes_between_members_as_percent_of_their_mean_size": 0.0}, "ωB97M-V against r²SCAN+rVV10": {"on_each_member's_sign": {"agree": 2, "disagree": 0}, "on_each_pair's_order": {"agree": 1, "disagree": 0}, "mean_difference": 0.05, "mean_absolute_difference_as_percent_of_the_mean_size": 5.7, "mean_absolute_difference_in_changes_between_members_as_percent_of_their_mean_size": 9.5}, "RPBE against r²SCAN+rVV10": {"on_each_member's_sign": {"agree": 2, "disagree": 0}, "on_each_pair's_order": {"agree": 1, "disagree": 0}, "mean_difference": -0.59, "mean_absolute_difference_as_percent_of_the_mean_size": 67.8, "mean_absolute_difference_in_changes_between_members_as_percent_of_their_mean_size": 4.8}}}]}